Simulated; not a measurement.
{"formula": "Cs2NaPuCl6", "space_group": "I4/m", "property": "magnetic ground state among collinear orders", "method": {"name": "r²SCAN+rVV10", "program": "dft", "known_error": "On compounds of Ce, Yb and the actinides in our tests, it told rightly whether a magnet has a net moment or is an antiferromagnet in 29 of 41, and gave moments to 30 of 43 that have no magnetic order."}, "notes": ["The moments are spins alone, and a site's is that within a sphere whose radius is about 0.4 of its atom's shortest bond.", "A partly filled 5f shell has several states in r²SCAN, and a calculation can end in one that is up to 0.1 eV per atom above the lowest, with another gap and another ranking of the magnetic orders.", "The moments on plutonium are the spins alone, without the orbital moment, which opposes the spin and is usually as large or larger. The real moments on plutonium, and their order, may be quite different, or they may vanish. With five 5f electrons plutonium's real moment is about 1 μB at most, and with six it is zero, so a larger spin here doesn't mean a larger real moment.", "r²SCAN puts the filled 5f levels of plutonium too high and the empty ones too low, so the real gap may be much wider than r²SCAN's, as it was by 1.5 to 2 eV in our tests of three dioxides."], "caution": "Some of these results are doubtful; see the notes after them.", "values": {"magnetic_order": "ferromagnetic", "kind_of_order_is_decided_in_this_method": false, "net_moment_μB_per_formula_unit": 5.0, "magnetisation_T": 0.19, "site_moments_μB": {"Pu": 4.68}, "list_of_orders": null}, "structure": {"cell": {"a": 7.589, "c": 10.862}, "sites": [["Cs", "4d", 0, 0.5, 0.25], ["Na", "2a", 0, 0, 0], ["Pu", "2b", 0, 0, 0.5], ["Cl", "4e", 0, 0, 0.25], ["Cl", "8h", 0.2254, 0.2758, 0]], "relaxed_in": "r²SCAN+rVV10", "starting_structure": "a calculated one from the Open Quantum Materials Database"}, "ground_state": {"method": "r²SCAN+rVV10", "program": "dft", "energy_above_hull_meV_per_atom": 0}, "notes_on_the_results": {"notes": ["The magnetic order is undecided, since the lowest states are too close to rank with confidence. One of them has opposed spins and no net moment, and the values are for another.", "This is the lowest state found from four collinear starts. With the full k-points, and relaxed only where that promised a gain, the best other state lies 0.3 meV per Pu higher.", "The rougher runs and the final ones disagree by far more than their k-points explain, so they probably reached different fillings of the orbitals. So the differences from parallel spins in rougher runs aren't couplings of the spins, and the order is in doubt.", "Two rougher runs on one structure, from the same starting spins, ended 45 meV per atom apart, probably in different states of the electrons, so the differences between the crystal's magnetic orders are in doubt.", "Its bands and formation energy have no values with spin–orbit coupling, since the further runs for that didn't find the crystal's gap again, even without the coupling.", "The sizes of their spin moments in μB with the coupling, and in brackets without it, are: Pu 4.52 (4.71), net 4.84 (5.00) per formula unit."]}}